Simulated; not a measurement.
{"formula": "LaAgAu", "space_group": "P-6m2", "property": "orbital make-up of the electronic states", "method": {"name": "r²SCAN, with Löwdin's projections of the states", "program": "our DFT code", "known_error": "In our tests on 61 crystals, our DFT code and VASP agreed within 0.05 eV on a centre and 1 point on a share nine times in ten, but another choice of orbitals often changes a share by 10 to 60% of itself, and typically moves a centre by 0.1 eV, or by 0.3 for an early metal's d and 0.7 for a metal's p."}, "notes": ["Our DFT code projects the states on free atoms' orbitals, made orthogonal by Löwdin's method, and our own script averages over energy, so counts and shares are approximate.", "A shell's centre is the mean energy of the middle 80% of its filled states, over all its element's atoms, and its marks are the means around their 10% and 90% points. Its count includes its share of the bonds, so a formally empty shell has one too.", "Energies are from the Fermi level, and states are counted down to −12 eV, or −17 for La 5d. A shell may have gaps between its marks, so its centre is a mean and needn't be a level. Weight in a distant band can pull a mark far out, and the centre too.", "Densities of states are of both spins, and are converged to about 5%, except beside narrow peaks and in dips. Those at the Fermi level are averaged over about 0.1 eV, so beside a steep edge they take in its tail.", "The rest of the states lies in shells that aren't named, such as most elements' outer s, or in no orbital, as between the atoms. Most metals' empty p shells aren't projected on, so their neighbours' counts and shares take in part of that weight.", "The d shell of La is wide enough to take in part of the neighbours' states, so its weight in the filled states and at the Fermi level can be too high.", "The f shell of La is empty in the free atom, so its count is mixed in from other states, and its weight in the filled states and at the Fermi level depends much on the projection.", "These states are calculated without spin–orbit coupling, which would split Au 5d."], "caution": "The crystal's structure or ground state is in some doubt; see the notes after the results.", "values": {"filled_shells": {"La 5d": {"electrons_per_atom": 2.2, "centre_eV": -2.4, "lower_mark_eV": -5.8, "upper_mark_eV": -0.2}, "La 4f": {"electrons_per_atom": 0.2, "centre_eV": -2.05, "lower_mark_eV": -5.5, "upper_mark_eV": -0.1}, "Ag 4d": {"electrons_per_atom": 9.8, "centre_eV": -5.09, "lower_mark_eV": -6.0, "upper_mark_eV": -3.8}, "Au 5d": {"electrons_per_atom": 9.6, "centre_eV": -4.68, "lower_mark_eV": -5.9, "upper_mark_eV": -3.7}}, "states_at_the_fermi_level_per_eV_per_atom": 0.73, "mean_states_per_eV_per_atom_in_ranges_from_the_fermi_level": {"−1.5 to 0 eV": 0.41, "−0.3 to 0 eV": 0.79, "0 to 0.3 eV": 0.75, "0 to 1.5 eV": 0.89}, "shares_at_the_fermi_level_percent": {"La 5d": 57, "La 4f": 7, "Au 5d": 3, "Ag 4d": 2, "the rest": 31}, "states_at_the_fermi_level_per_eV_per_atom_of_its_element": {"La 5d": 1.26, "La 4f": 0.16, "Ag 4d": 0.037, "Au 5d": 0.058}}, "structure": {"cell": {"a": 4.758, "c": 3.748}, "sites": [["La", "1a", 0, 0, 0], ["Ag", "1d", "1/3", "2/3", 0.5], ["Au", "1f", "2/3", "1/3", 0.5]], "relaxed_in": "r²SCAN", "starting_structure": "a calculated one from the Alexandria database"}, "ground_state": {"method": "r²SCAN", "program": "our DFT code", "energy_above_hull_meV_per_atom": 20, "magnetic_order": "none"}, "notes_on_the_results": {"notes": ["Within 1.5 eV of the Fermi level the density of states, per eV and atom and averaged over about 0.1 eV, is highest (1.32) at +1.05 eV. Within 1.5 eV of the Fermi level it is lowest (0.24) at −0.70 eV.", "The remaining notes are on the crystal's structure and ground state.", "The crystal lies 20 meV per atom above another structure of this formula, one from our own calculations in space group P-62m."]}, "run_times": {"this_property": ["Our DFT code, r²SCAN single point with density of states (3 atoms, 810 k-points, 4,608-point k-mesh for the density of states): 54 s on 4 vCPUs (Intel Xeon)."]}}